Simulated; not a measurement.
{"formula": "HfAl4C4", "space_group": "P-3m1", "property": "surface energy and work function", "of": {"face": "(0 1 -1 1)", "terminations": ["Al, with Al at 0.13 Å, HfC2 at 0.31 Å, Al at 0.53 Å, Al at 0.67 Å and C at 0.83 Å beneath it as cut", "C, with Al at 0.47 Å beneath it as cut"]}, "method": {"name": "r²SCAN on a slab", "program": "dft", "known_error": "In our r²SCAN tests, work functions were 0.2 eV too low on average and up to 0.7 (37 faces of 16 crystals), and five elements' mean surface energies within 21% of measurement; compounds' are untested."}, "notes": ["The surface stress is rough: in our test on one face of a metal, it went from 0.8 to 1.9 N/m with the mesh and the thickness.", "The cut breaks 10.9 Al–C (1.95 to 2.16 Å), 6.8 Hf–C (2.34 to 2.36 Å), 6.8 Hf–Hf (3.29 to 3.33 Å), 5.4 Hf–Al (2.98 Å) and 2.7 Al–Al (2.65 Å) bonds per nm², for the two new faces together.", "The slab's two sides differ, so its energy and stress are their means, and any pair of numbers is in the order of the terminations.", "The slab is bare and stoichiometric. A learned potential (PET-OMat) chose its cut and starting positions, from which r²SCAN relaxed it, with its middle held. A reconstruction may have been missed, and no other thickness was tried.", "The values leave out spin–orbit coupling."], "values": {"mean_surface_energy_J_per_m2": 2.19, "work_function_eV": [3.92, 4.77], "mean_tensile_surface_stress_averaged_over_directions_N_per_m": 0.3, "outer_atoms_move_out_from_slab_middle_A": [{"Al": -0.23}, {"C": -0.29}]}, "structure": {"cell": {"a": 3.326, "c": 21.925}, "sites": [["Hf", "2d", "1/3", "2/3", 0.0608], ["Al", "2c", 0, 0, 0.165], ["Al", "2c", 0, 0, 0.3514], ["Al", "2d", "1/3", "2/3", 0.5454], ["Al", "2d", "1/3", "2/3", 0.7321], ["C", "1a", 0, 0, 0], ["C", "1b", 0, 0, 0.5], ["C", "2c", 0, 0, 0.2531], ["C", "2d", "1/3", "2/3", 0.6328], ["C", "2d", "1/3", "2/3", 0.8768]], "relaxed_in": "r²SCAN", "starting_structure": "a calculated one from the Materials Cloud three-dimensional crystals database, as copied in the data set Massive Atomic Diversity", "slab": {"atoms": 72, "thickness_A": 11.4, "surface_cell": {"a": 3.33, "b": 22.18, "gamma": 94.3}}}, "ground_state": {"method": "r²SCAN", "program": "dft", "energy_above_hull_meV_per_atom": 12, "magnetic_order": "none"}, "run_times": {"this_property": ["The learned potential PET-OMat, first guess at the structure, which DFT may not use (18 atoms): 9 s on 4 vCPUs (AMD EPYC).", "The learned potential PET-OMat, screening and relaxations of candidate slabs, 4 runs: from 35 s (at most 112 atoms, 1 face) to 1.9 min (at most 112 atoms, 9 faces) on 16 vCPUs (Intel Xeon), summing to 4.9 min.", "r²SCAN relaxation in a fixed cell, 3 runs (cell with vacuum): from 26 s (18 atoms, 121 k-points, 6 steps) to 30 min (72 atoms, 22 k-points, 6 steps) on 16 vCPUs, summing to 36 min.", "r²SCAN single point, 6 runs: from 20 s (18 atoms, 867 k-points) to 7.8 min (72 atoms, 51 k-points, cell with vacuum) on 16 vCPUs, summing to 13 min.", "Together these used 14 vCPU-hours.", "These runs were for 3 cuts of its faces together."]}}